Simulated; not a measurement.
{"formula": "Al2O3", "space_group": "R-3c", "property": "barrier to an ion's migration", "of": {"ion": "O", "charge": -2, "mechanism": "vacancy", "path": "the easiest"}, "method": {"name": "r²SCAN in a supercell, on paths from nudged elastic bands in the learned potential PET-MAD", "program": "The DFT code, with UPET 0.3.1 and ASE 3.30 for the paths", "known_error": "For doubly charged ions in crystals without moments we have compared only four barriers with measurements, which plain r²SCAN missed by 0.1 to 0.3 eV, three of them too low."}, "notes": ["The barrier is the least energy, above the lowest form of one isolated vacancy, at which the hops that were found join into an endless path. The energy to make the vacancy, its binding to other defects, and zero-point motion are left out.", "The supercell has 80 atoms and repeats every 9.5 Å, with the crystal's lattice held. The vacancy is made by removing O²⁻, against a uniform background charge, so no polaron goes with it.", "The potential's own values come from structures that the learned potential PET-MAD relaxed and DFT didn't. The potential was trained on r²SCAN, and has no notion of charge.", "Within one search, any second potential only recalculates the energies, with no atom moved, and its figures aren't given here.", "Fixed settings of the search for hops, unless a run says otherwise: BFGS relaxes the defect's forms to 0.015 eV/Å or for 150 steps, whichever comes first. A band starts with 5 to 9 images between its ends, and has springs of 1 eV/Å² and the improved tangent. FIRE moves it to 0.3 eV/Å or for 25 steps, and then, with its top image climbing and looser limits for the others, to 0.04 eV/Å or for 80 steps. A band that passes a resting place is split there. A top image that hasn't settled is then moved on its own, by BFGS. A hop is given up if its ends relax to other places, if over 0.12 eV/Å is left on its top image, or if an atom jumps over 2.2 Å between images. In a larger cell BFGS relaxes each form and saddle to 0.01 eV/Å or for 110 steps, with a saddle kept from moving along its band. Any band still running 120 minutes into the search is stopped, and so is any relaxation at 180 minutes.", "Fixed settings of DFT's correction of a hop: it takes up to 10 quasi-Newton steps, which start from the potential's force constants and move no atom over 0.2 Å. They end once the next is predicted to change the energy by under 0.02 eV, or 0.06 after the last that is allowed, and that change is added. A saddle whose first forces reach 0.15 eV/Å (rms) is also tested by a step off it.", "The remaining notes are on the crystal's structure and ground state.", "The gap in r²SCAN is typically 20 to 30% too narrow, by our tests."], "caution": "Some of these results are doubtful; see the notes after them.", "values": {"barrier_eV": 1.93, "path_crosses_the_crystal": "in all three directions", "hops_calculated_in_DFT": [{"between": "two O sites", "length_Å": 2.73, "direction": "along ⟨201⟩", "saddle_above_the_lowest_form_eV": 1.93}, {"between": "two O sites", "length_Å": 2.62, "saddle_above_the_lowest_form_eV": 2.0}, {"between": "two O sites", "length_Å": 2.87, "direction": "in the ab plane", "saddle_above_the_lowest_form_eV": 2.89}], "neighbours_of_the_moving_ion": {"at_the_limiting_saddle": "1 Al at 1.77 Å, 3 more Al at 2.09 to 2.43 Å and 5 O at 2.44 to 2.84 Å", "nearest_other_atom_there": "Al at 2.58 Å", "nearest_Al_there_had_they_not_moved": "1.65 Å", "nearest_Al_when_it_is_on_its_lattice_site": "4 at 1.86 to 1.97 Å"}, "by_the_learned_potential_alone": {"barrier_without_size_correction_eV": null, "energies_along_the_limiting_hop_without_size_correction_eV": [0.0, 0.85, 2.69, 3.63, 2.91, 0.96, 0.01], "limiting_hop_bows_by_Å": 0.3}}, "structure": {"cell": {"a": 4.759, "c": 12.995}, "sites": [["Al", "12c", 0, 0, 0.1481], ["O", "18e", 0.3064, 0, 0.25]], "relaxed_in": "r²SCAN", "starting_structure": "a measured one from the Crystallography Open Database"}, "ground_state": {"method": "r²SCAN", "program": "dft", "energy_above_hull_meV_per_atom": 0, "magnetic_order": "none"}, "notes_on_the_results": {"notes": ["The barrier isn't corrected for the strain between the defect and its periodic copies, which is often worth 0.1 eV. The potential's correction, from a cell of 320 atoms (14.0 Å), wasn't applied, since the potential is too far from r²SCAN here. By a sum over point charges, the charge's interaction with its copies makes the barrier too high by about 0.6 eV divided by the static permittivity, which wasn't calculated.", "On the potential's vacancy and saddle, r²SCAN found forces of 0.99 eV/Å (rms). Relaxing them in r²SCAN moved atoms by up to 0.58 Å. That took 7 steps for the vacancy and 1 step for the saddle.", "The potential's own barrier has no value, since the top of a hop that may decide the barrier changes from 3.89 to 1.36 eV between supercells of 80 and 320 atoms. Taken as they stand, its energies give 3.63 eV in this supercell. The potential's own barrier is rough, as any over 3 eV is, since a potential learns few cells that are so squeezed.", "The search follows a limited number of forms and hops, and can miss a lower path. Of 5 candidate hops, 4 were followed to a saddle."]}, "run_times": {"this_property": ["The learned potential PET-MAD, relaxations and nudged elastic bands for a vacancy's hops (79 atoms, at least 4 paths, minima and saddles relaxed again with 319 atoms): 4.1 min on 16 vCPUs (AMD EPYC).", "The learned potential PET-MAD, finite-difference Hessian to precondition DFT's steps, 4 runs (79 atoms): 81 to 89 s each on 4 vCPUs (AMD EPYC), summing to 5.6 min.", "r²SCAN single point, 17 runs (79 atoms, 1 k-point, charged cell): 15 to 53 s each on 4 vCPUs, summing to 6.1 min.", "Together these used 1.9 vCPU-hours."]}}